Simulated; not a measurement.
{"formula": "La4N", "space_group": "Pm-3m", "property": "electric field gradients and quadrupole couplings", "method": {"name": "r²SCAN+rVV10", "program": "dft", "known_error": "These runs use the DFT code's usual PAW data, as the ground state did."}, "notes": ["The gradients are for atoms at rest. Vzz is the tensor's principal value of largest size. A coupling is the size of eQVzz/h, for the isotope's tabulated quadrupole moment Q (Stone, IAEA, INDC(NDS)-0833, 2021). A site's number counts its element's sites in the structure's order."], "caution": "Some of these results are doubtful; see the notes after them.", "structure": {"cell": {"a": 5.221}, "sites": [["La", "1a", 0, 0, 0], ["La", "3c", 0, 0.5, 0.5], ["N", "1b", 0.5, 0.5, 0.5]], "relaxed_in": "r²SCAN+rVV10", "starting_structure": "a calculated one from the Alexandria database"}, "values": {"sites": {"La1": {"Vzz_1e21_V_per_m2": 0.54, "asymmetry": 0.0, "Vzz_axis": "along ⟨100⟩", "isotope": "139La", "quadrupole_coupling_size_MHz": 2.67, "highest_NQR_line_MHz": 0.573}, "La2": {"Vzz_1e21_V_per_m2": -39.1, "asymmetry": 0.02, "Vzz_axis": "along ⟨100⟩ (towards a neighbouring N)", "isotope": "139La", "quadrupole_coupling_size_MHz": 195, "highest_NQR_line_MHz": 41.7}, "N": {"Vzz_1e21_V_per_m2": 0.27, "asymmetry": 0.0, "isotope": "14N", "quadrupole_coupling_size_MHz": 0.132, "highest_NQR_line_MHz": 0.099}}}, "ground_state": {"method": "r²SCAN+rVV10", "program": "dft", "energy_above_hull_meV_per_atom": null, "magnetic_order": "antiferromagnetic", "kind_of_order_is_decided_in_this_method": false}, "notes_on_the_results": {"notes": ["At La1, a coarser mesh of k-points changes the gradient by 18%.", "The structure's symmetry would allow no gradient at La1, but the magnetic order, or a distortion too slight to be shown, breaks that symmetry.", "At N, a coarser mesh of k-points may change the gradient by up to a quarter, or by 0.04 × 10²¹ V/m² where it is small.", "The gradients are those of the magnetic state, whose order, uneven filling of the orbitals or slight distortion can give a site a gradient or an asymmetry that the structure's symmetry forbids. Where it makes a site's atoms differ, the largest is given. Vzz runs from −39.1 to −37.6 at La2 and from −0.10 to +0.27 at N. An NQR line leaves out the hyperfine field of that order, which would split it.", "The remaining notes are on the crystal's structure and ground state.", "The magnetic order is undecided, since the lowest states are too close to rank with confidence. DFT often gives a metal weak moments that the real one lacks, so this one's may not be real.", "In its magnetic order, a distortion shifts atoms by up to 0.02 Å, which is averaged out in the structure that is given.", "We don't give the energy above the hull, which is in doubt."]}, "run_times": {"this_property": ["r²SCAN+rVV10 single point with electric field gradients (20 atoms, 324 k-points, spin-polarised): 4.6 min on 16 vCPUs (Intel Xeon).", "r²SCAN+rVV10 single point with electric field gradients on a coarser k-mesh as a check (20 atoms, 196 k-points, spin-polarised): 7.8 min on 4 vCPUs (Intel Xeon).", "Together these used 1.7 vCPU-hours."]}}